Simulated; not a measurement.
{"series": "Guests making the same hops into vacancies of amorphous Ta₃₉Al₁₄N₄₇, in which only the guest changes", "guest": "Y", "host": "amorphous Ta₃₉Al₁₄N₄₇", "what": "One Y atom on a site of Ta, hopping into a vacancy of that site's element beside it. A real glass needn't diffuse by vacancies, which can close up, above all when it's warm.", "method": "Plane-wave PAW DFT in our DFT code, in neutral cells at the host's own lattice, with a Gaussian smearing of 0.1 eV and no vibrational terms. r²SCAN relaxed the atoms to about 0.025 eV/Å, and ran climbing-image elastic bands to 0.06, at the one k-point (¼, ¼, ¼) and without the program's default test that a top has only one unstable direction. Its energies are single points with a search for lower electronic states, on a shifted 2×2×2 mesh, with a smooth cutoff centred on 510 eV, and are extrapolated to no smearing. PBEsol and RPBE have the same structures, scaled to the host's volume in that functional, with no relaxation or search of their own, so a very low barrier can come out negative. They start from r²SCAN's state, or for a foreign guest from V to Ni afresh, with a moment on it.", "search": "The learned potential PET-MAD-S 1.6 tried 24 random vacancies, each with up to three of its nearest like atoms. 22 stayed open at both ends of a hop with a barrier, and each took its easiest such hop. r²SCAN ran 12 of them for the host's own atom, and these are among those that it confirmed. So they aren't a fair sample of all its sites, and probably favour that atom over a guest. A guest starts from that atom's band. The potential also relaxed three bowed paths for it, and r²SCAN ran the lowest that went another way, if that was about as low. Other neighbours' hops, and the vacancy's way back round the guest, weren't tried.", "definitions": "The substitution energy is that of exchanging a host atom for the guest, with both elements as reservoirs. It and the binding count from any lower state to which the host relaxed once its atom was put back (host_settled_by_eV). A vacancy's formation energy is against its own element too. The binding is positive where the guest makes the vacancy cheaper to form. The barrier is the path's top over its start. The activation over the host's own atom is the guest's barrier, less that atom's on the same hop and less the binding. An element's reference is its crystal, relaxed in each functional: hexagonal close-packed Y (μB an atom: 0.7 in r²SCAN, though the real metal is no magnet); body-centred cubic Ta. A rate is (kT/h) exp(−barrier/kT), with that prefactor assumed, for a guest that is already at the start. It ignores the hop back, and so is no rate of diffusion. Neighbours lie within 0.45 Å of the sum of the two covalent radii. Charges and volumes are Bader's, and are null where the program warned of unstable basins at or beside the guest, and for Be, whose charges proved erratic. Moments are Hirshfeld's, and in a host that is otherwise no magnet a small one on the cell alone may be an artefact. atoms_near lists those within 3.6 Å of the guest, by their x, y and z from it in Å. band is at the one k-point, and gives each image's distance of the guest from its start in Å, and its energy in eV. Of the other bands, an unfinished one was usually stopped as too high, so its top is no saddle, and one to no well ends under 0.05 eV below its top. band's_warnings are the program's own codes. estimated_change_at_a_relaxed_volume_eV comes from the pressures and the bulk modulus, and isn't included in any value.", "lab_check": "This sort of host hasn't been checked. In metallic glasses, changes between guests in the main method's mean activation over the host's own atom missed those in measured activation energies of diffusion by 105% of their size.", "known_errors": "Sites differ, and one guest's barriers in one host scatter by a median 60% of their mean. A missed path leaves a barrier too high. Twice as many bowed paths from another seed moved 48 barriers by a mean of 0.000 eV (0.0% of their mean size). Going from the one k-point to the mesh moved 1309 barriers of voids and vacancies by a mean of 0.05 eV (5% of their mean size), and a 3×3×3 mesh then moved 16 voids' barriers by a mean of 0.02 eV (1% of their mean size). VASP's r²SCAN, on the same structures, differed from 23 barriers by a mean of 0.005 eV (0.5% of their mean size). The test of a top's order left 13 voids' barriers unchanged, 12 of them in metallic glasses. Three more, in trial cells of nitrides, gave no comparison, as the repeat found a lower start. No larger cell was tried.", "the_host": {"cells": "3 periodic cells with no surface, chosen from four or five for a low energy and no strong Bragg peak, though so small a cell can be partly ordered or demixed. Learned potentials quenched them from the melt (NEP89, under 1 GPa, at about 500 and 600 K/ps; PET-MAD-S 1.6 at about 200 K/ps), with springs to keep hot anions from pairing. The learned PET-MAD-S 1.6 annealed each briefly and kept whichever of 430 or more local disturbances, swaps of unlike atoms among them, lowered it, and r²SCAN relaxed it to about zero stress. Such a glass can still settle further, and a deposited film can be more porous, less pure or crystalline.", "atoms_in_a_cell": {"Al": 16, "N": 52, "Ta": 44}, "in_r²SCAN_without_spin": {"density_g_cm3": 11.05, "one_cell's_rough_bulk_modulus_GPa": 220, "states_at_the_Fermi_level_per_eV_and_atom": 0.23}}, "over_the_hops": {"on_Ta_sites": {"substitution_energy_eV": {"count": 4, "mean": {"r²SCAN": -0.5, "PBEsol": -0.41, "RPBE": -0.48}, "r²SCAN's_range": [-1.72, 0.41], "r²SCAN's_standard_error": 0.48, "methods'_agreement_beyond_0.05_eV": {"on_each_member's_sign": {"agree": 4, "disagree": 0}, "on_each_pair's_order": {"agree": 6, "disagree": 0}}}, "binding_to_the_vacancy_eV": {"count": 3, "mean": {"r²SCAN": 0.34, "PBEsol": 0.18, "RPBE": 0.3}, "r²SCAN's_range": [-0.3, 0.69], "r²SCAN's_standard_error": 0.32, "methods'_agreement_beyond_0.05_eV": {"on_each_member's_sign": {"agree": 3, "disagree": 0}, "on_each_pair's_order": {"agree": 2, "disagree": 1}}}, "barrier_eV": {"count": 3, "mean": {"r²SCAN": 0.82, "PBEsol": 0.88, "RPBE": 0.79}, "r²SCAN's_range": [0.18, 1.62], "r²SCAN's_standard_error": 0.42, "methods'_agreement_beyond_0.05_eV": {"on_each_member's_sign": {"agree": 3, "disagree": 0}, "on_each_pair's_order": {"agree": 3, "disagree": 0}}}, "activation_over_the_host's_own_atom_eV": {"count": 3, "mean": {"r²SCAN": -1.21, "PBEsol": -1.09, "RPBE": -1.19}, "r²SCAN's_range": [-2.4, -0.08], "r²SCAN's_standard_error": 0.67, "methods'_agreement_beyond_0.05_eV": {"on_each_member's_sign": {"agree": 3, "disagree": 0}, "on_each_pair's_order": {"agree": 3, "disagree": 0}}}}}, "hops": [{"hop": 1, "cell": 1, "between_sites_of": "Ta", "barrier_eV": {"r²SCAN": 0.18, "PBEsol": 0.3, "RPBE": 0.25}, "end_over_start_eV": {"r²SCAN": -1.1, "PBEsol": -0.92, "RPBE": -0.92}, "substitution_energy_eV": {"r²SCAN": 0.09, "PBEsol": 0.08, "RPBE": 0.07}, "binding_to_the_vacancy_eV": {"r²SCAN": 0.63, "PBEsol": 0.24, "RPBE": 0.63}, "activation_over_the_host's_own_atom_eV": {"r²SCAN": -2.4, "PBEsol": -1.91, "RPBE": -2.32}, "barrier_of_the_host's_own_atom_eV": {"r²SCAN": 1.95, "PBEsol": 1.96, "RPBE": 1.94}, "vacancy's_formation_energy_with_no_guest_eV": {"r²SCAN": 3.14, "PBEsol": 3.39, "RPBE": 2.72}, "log10_of_the_hop's_rate_per_s": {"100 °C": {"r²SCAN": 10.4, "PBEsol": 8.9, "RPBE": 9.5, "spread": 1.5}, "400 °C": {"r²SCAN": 11.8, "PBEsol": 10.9, "RPBE": 11.3, "spread": 0.9}}, "in_r²SCAN": {"with_no_vacancy": {"distance_from_the_site_Å": 0.1, "neighbours": {"Al": {"count": 1, "shortest_Å": 3.2, "mean_Å": 3.2}, "N": {"count": 4, "shortest_Å": 2.3, "mean_Å": 2.4}, "Ta": {"count": 11, "shortest_Å": 3.01, "mean_Å": 3.18}}, "charge_e": 1.58, "volume_Å³": 13.3, "moment_μB": 0.0}, "at_the_start": {"neighbours": {"Al": {"count": 1, "shortest_Å": 3.11, "mean_Å": 3.11}, "N": {"count": 4, "shortest_Å": 2.26, "mean_Å": 2.37}, "Ta": {"count": 10, "shortest_Å": 3.04, "mean_Å": 3.32}}, "charge_e": 1.81, "volume_Å³": 14.4, "moment_μB": 0.0, "atoms_near": "N 1.02 -0.56 -1.94; N -2.00 0.11 1.13; N 1.81 -1.33 0.79; N -1.71 -1.22 -1.44; Ta -2.51 -1.68 0.36; Ta -1.66 2.08 1.48; Al 0.91 1.04 -2.79; Ta 2.58 -1.55 -1.05; Ta -0.21 -2.13 -2.44; Ta 1.00 1.81 2.57; Ta -1.27 -0.38 3.02; Ta 3.19 0.27 1.16; Ta -0.37 -2.87 1.89; N -0.78 1.62 -3.00; N 2.54 2.27 0.95; Ta 0.57 3.50 0.49"}, "at_the_top": {"neighbours": {"Al": {"count": 1, "shortest_Å": 2.8, "mean_Å": 2.8}, "N": {"count": 5, "shortest_Å": 2.25, "mean_Å": 2.49}, "Ta": {"count": 9, "shortest_Å": 2.96, "mean_Å": 3.47}}, "charge_e": 1.92, "volume_Å³": 14.4, "moment_μB": 0.0, "atoms_near": "N 1.36 -0.99 -1.50; N -1.61 -0.30 1.60; N -1.38 -1.67 -0.94; N -0.43 1.12 -2.25; Al 1.30 0.60 -2.40; Ta -1.32 1.68 2.04; N 2.06 -1.73 1.33; Ta -2.15 -2.11 0.88; Ta 0.14 -2.58 -1.94; N 2.46 1.81 -1.61; Ta 0.90 3.18 1.05; Ta 2.85 -1.97 -0.49; Ta 1.40 1.38 3.01"}, "moving_most_across_the_top": "the guest", "at_the_end": {"neighbours": {"Al": {"count": 3, "shortest_Å": 2.9, "mean_Å": 3.09}, "N": {"count": 4, "shortest_Å": 2.29, "mean_Å": 2.33}, "Ta": {"count": 10, "shortest_Å": 2.94, "mean_Å": 3.46}}, "charge_e": 1.81, "volume_Å³": 13.5, "moment_μB": 0.0}, "jump_Å": 2.5, "neighbours_left_behind": 8, "other_atoms_that_moved_over_1_Å": [], "band": [[0.0, 0.0], [0.3, 0.09], [0.8, 0.19], [1.1, 0.15], [1.5, -0.1], [1.9, -0.51], [2.4, -1.03], [2.5, -1.08]], "moved_with_spin": false, "rise_in_the_cell's_pressure_from_start_to_top_GPa": -0.02, "estimated_change_at_a_relaxed_volume_eV": {"barrier": 0.0}}}, {"hop": 2, "cell": 1, "between_sites_of": "Ta", "no_barrier": "From both sites the guest relaxed to within 1 Å of one place, so it makes no hop between them.", "no_binding": "The guest's places with and without the vacancy are 2.5 Å apart, so the difference between two sites would count as binding.", "doubts": ["At the start, the guest lies over 1 Å from its place in the hop of the host's own atom."], "substitution_energy_eV": {"r²SCAN": -0.76, "PBEsol": -0.52, "RPBE": -0.67}, "barrier_of_the_host's_own_atom_eV": {"r²SCAN": 0.77, "PBEsol": 0.67, "RPBE": 0.74}, "vacancy's_formation_energy_with_no_guest_eV": {"r²SCAN": 3.38, "PBEsol": 4.07, "RPBE": 2.87}, "in_r²SCAN": {"with_no_vacancy": {"distance_from_the_site_Å": 0.2, "neighbours": {"Al": {"count": 2, "shortest_Å": 2.94, "mean_Å": 2.96}, "N": {"count": 5, "shortest_Å": 2.21, "mean_Å": 2.36}, "Ta": {"count": 8, "shortest_Å": 2.99, "mean_Å": 3.27}}, "charge_e": 1.78, "volume_Å³": 12.9, "moment_μB": 0.0}, "at_the_start": {"neighbours": {"Al": {"count": 2, "shortest_Å": 2.87, "mean_Å": 3.2}, "N": {"count": 6, "shortest_Å": 2.27, "mean_Å": 2.33}, "Ta": {"count": 7, "shortest_Å": 3.19, "mean_Å": 3.43}}, "charge_e": 2.07, "volume_Å³": 12.5, "moment_μB": 0.0}}}, {"hop": 3, "cell": 2, "between_sites_of": "Ta", "doubts": ["Some of these results are doubtful; see the notes after them."], "barrier_eV": {"r²SCAN": 0.67, "PBEsol": 0.9, "RPBE": 0.63}, "end_over_start_eV": {"r²SCAN": -0.95, "PBEsol": -0.86, "RPBE": -0.82}, "substitution_energy_eV": {"r²SCAN": -1.72, "PBEsol": -1.47, "RPBE": -1.6}, "binding_to_the_vacancy_eV": {"r²SCAN": -0.3, "PBEsol": -0.32, "RPBE": -0.28}, "activation_over_the_host's_own_atom_eV": {"r²SCAN": -0.08, "PBEsol": -0.2, "RPBE": -0.23}, "barrier_of_the_host's_own_atom_eV": {"r²SCAN": 1.05, "PBEsol": 1.41, "RPBE": 1.13}, "vacancy's_formation_energy_with_no_guest_eV": {"r²SCAN": 2.57, "PBEsol": 2.83, "RPBE": 1.99}, "log10_of_the_hop's_rate_per_s": {"100 °C": {"r²SCAN": 3.9, "PBEsol": 0.8, "RPBE": 4.4, "spread": 3.6}, "400 °C": {"r²SCAN": 8.2, "PBEsol": 6.4, "RPBE": 8.5, "spread": 2.1}}, "in_r²SCAN": {"with_no_vacancy": {"distance_from_the_site_Å": 0.1, "neighbours": {"N": {"count": 6, "shortest_Å": 2.32, "mean_Å": 2.41}, "Ta": {"count": 9, "shortest_Å": 3.07, "mean_Å": 3.35}}, "charge_e": 1.9, "volume_Å³": 13.5, "moment_μB": 0.0}, "at_the_start": {"neighbours": {"Al": {"count": 1, "shortest_Å": 3.51, "mean_Å": 3.51}, "N": {"count": 6, "shortest_Å": 2.15, "mean_Å": 2.38}, "Ta": {"count": 8, "shortest_Å": 3.1, "mean_Å": 3.38}}, "charge_e": 2.0, "volume_Å³": 13.4, "moment_μB": 0.0}, "at_the_top": {"neighbours": {"N": {"count": 6, "shortest_Å": 2.1, "mean_Å": 2.43}, "Ta": {"count": 7, "shortest_Å": 2.86, "mean_Å": 3.33}}, "charge_e": 1.99, "volume_Å³": 13.5, "moment_μB": 0.0}, "moving_most_across_the_top": "N, 4.9 Å from the guest", "at_the_end": {"neighbours": {"Al": {"count": 2, "shortest_Å": 3.13, "mean_Å": 3.29}, "N": {"count": 6, "shortest_Å": 2.18, "mean_Å": 2.33}, "Ta": {"count": 7, "shortest_Å": 3.11, "mean_Å": 3.37}}, "charge_e": 2.0, "volume_Å³": 12.7, "moment_μB": 0.0}, "jump_Å": 2.69, "neighbours_left_behind": 8, "other_atoms_that_moved_over_1_Å": [], "band": [[0.0, 0.0], [0.2, 0.13], [0.7, 0.54], [1.1, 0.67], [1.3, 0.7], [1.4, 0.34], [1.5, 0.22], [2.1, -0.58], [2.6, -1.32], [2.6, -1.1], [2.7, -0.94]], "band's_warnings": ["neb_end_point"], "moved_with_spin": false, "rise_in_the_cell's_pressure_from_start_to_top_GPa": 0.81, "estimated_change_at_a_relaxed_volume_eV": {"barrier": -0.04}}, "notes_on_the_results": {"doubts": ["Between its ends the band dips 0.4 eV below both, so the barrier isn't that of leaving the lowest state on the way."]}}, {"hop": 4, "cell": 3, "between_sites_of": "Ta", "barrier_eV": {"r²SCAN": 1.62, "PBEsol": 1.46, "RPBE": 1.49}, "substitution_energy_eV": {"r²SCAN": 0.41, "PBEsol": 0.29, "RPBE": 0.28}, "binding_to_the_vacancy_eV": {"r²SCAN": 0.69, "PBEsol": 0.62, "RPBE": 0.56}, "activation_over_the_host's_own_atom_eV": {"r²SCAN": -1.15, "PBEsol": -1.17, "RPBE": -1.03}, "barrier_of_the_host's_own_atom_eV": {"r²SCAN": 2.09, "PBEsol": 2.01, "RPBE": 1.96}, "vacancy's_formation_energy_with_no_guest_eV": {"r²SCAN": 1.34, "PBEsol": 1.52, "RPBE": 1.1}, "log10_of_the_hop's_rate_per_s": {"100 °C": {"r²SCAN": -9.0, "PBEsol": -6.8, "RPBE": -7.3, "spread": 2.2}, "400 °C": {"r²SCAN": 1.0, "PBEsol": 2.2, "RPBE": 2.0, "spread": 1.2}}, "in_r²SCAN": {"with_no_vacancy": {"distance_from_the_site_Å": 0.1, "neighbours": {"Al": {"count": 1, "shortest_Å": 3.29, "mean_Å": 3.29}, "N": {"count": 4, "shortest_Å": 2.21, "mean_Å": 2.25}, "Ta": {"count": 9, "shortest_Å": 2.92, "mean_Å": 3.14}}, "charge_e": 1.64, "volume_Å³": 12.8, "moment_μB": 0.0}, "at_the_start": {"neighbours": {"Al": {"count": 1, "shortest_Å": 3.36, "mean_Å": 3.36}, "N": {"count": 4, "shortest_Å": 2.27, "mean_Å": 2.31}, "Ta": {"count": 8, "shortest_Å": 2.96, "mean_Å": 3.18}}, "charge_e": 1.72, "volume_Å³": 13.7, "moment_μB": 0.0, "atoms_near": "N -1.53 -1.42 0.89; N 1.20 0.62 -1.85; N -0.34 1.90 1.27; N 0.31 -1.91 -1.39; Ta -2.27 1.78 0.65; Ta 2.24 -0.68 2.08; Ta -0.56 -3.09 0.06; Ta 0.07 -0.77 -3.05; Ta 2.41 -1.99 -0.50; Ta 1.45 1.72 2.25; Ta 2.97 0.79 -0.84; Al -0.83 -1.87 2.67; N -3.23 0.88 -1.13; Ta -1.72 1.57 -2.68"}, "at_the_top": {"neighbours": {"Al": {"count": 1, "shortest_Å": 3.54, "mean_Å": 3.54}, "N": {"count": 3, "shortest_Å": 2.17, "mean_Å": 2.4}, "Ta": {"count": 8, "shortest_Å": 2.94, "mean_Å": 3.18}}, "charge_e": 1.65, "volume_Å³": 15.0, "moment_μB": 0.0}, "moving_most_across_the_top": "the guest", "jump_Å": 2.27, "neighbours_left_behind": 5, "other_atoms_that_moved_over_1_Å": [], "band": [[0.0, 0.0], [0.1, 0.04], [0.4, 0.44], [1.2, 1.68], [2.1, 1.1], [2.3, 1.22], [2.3, 1.03], [2.2, 0.61], [2.2, 0.72], [2.3, 0.91], [2.3, 0.89]], "band's_warnings": ["neb_end_point"], "moved_with_spin": false, "rise_in_the_cell's_pressure_from_start_to_top_GPa": 0.08, "estimated_change_at_a_relaxed_volume_eV": {"barrier": 0.0}}}], "run_times": ["r²SCAN relaxations and elastic bands in our DFT code, for a hop into a vacancy, 4 runs (111 atoms): 35 to 70 s each on one H200.", "searches for lower electronic states, and single points in r²SCAN, PBEsol and RPBE, in our DFT code, 7 runs (111 to 112 atoms): 40 to 117 s each on one H200.", "a search for paths on the learned potential PET-MAD-S 1.6, 4 runs (111 atoms): 64 to 658 s each on 4 vCPUs (AMD EPYC).", "r²SCAN relaxations and elastic bands in our DFT code, for a hop into a vacancy, 4 runs (111 atoms): 20 to 69 s each on one H100.", "searches for lower electronic states, and single points in r²SCAN, PBEsol and RPBE, in our DFT code, 8 runs (111 to 112 atoms): 42 to 125 s each on one H100.", "r²SCAN relaxations in our DFT code, of a guest on the host's site, 4 runs (112 atoms): 185 to 255 s each on 8 vCPUs (AMD EPYC 9755).", "r²SCAN relaxation of an element's crystal in our DFT code, 2 runs (1 to 2 atoms): 11 to 22 s each on 8 vCPUs (AMD EPYC).", "PBEsol relaxation of an element's crystal in our DFT code, 2 runs (1 to 2 atoms): 8 to 14 s each on 8 vCPUs (AMD EPYC).", "RPBE relaxation of an element's crystal in our DFT code, 2 runs (1 to 2 atoms): 9 to 13 s each on 8 vCPUs (AMD EPYC)."]}